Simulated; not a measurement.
{"formula": "Sr2RhZrO6", "space_group": "Fm-3m", "property": "plasma frequency and Fermi velocity", "method": {"name": "r²SCAN", "program": "The DFT code and BoltzTraP2 26.3.1", "known_error": "In our tests on 28 metals, its plasma frequencies missed the measured ones by 13% in the median and were mostly too high, most of all in the magnets Fe and FeSn, at 1.7 and 2.6 times the measured."}, "notes": ["BoltzTraP2 interpolated the bands from 145 irreducible k-points. The sums over the Fermi surface are at 300 K, without spin–orbit coupling. The plasma frequency is Drude's, unscreened. All electrons are taken to have one mean free path λ, which isn't calculated. Correlations that make electrons heavier are left out.", "These are the figures of the magnetic order that is given, and can change much with that order.", "The remaining notes are on the crystal's structure and ground state.", "Without a U, r²SCAN can turn an insulating oxide or halide with moments into a metal.", "r²SCAN can give a metal moments that are too large, or that the real one lacks, and can choose the wrong order."], "caution": "The crystal's structure or ground state is in some doubt; see the notes after the results.", "values": {"plasma_frequency_eV": 2.05, "rms_fermi_velocity_1e5_m_per_s": 2.6, "resistivity_times_mean_free_path_1e-16_ohm_m2": 31.2, "spin_polarisation_of_current_percent": -100}, "structure": {"cell": {"a": 8.045}, "sites": [["Sr", "8c", 0.25, 0.25, 0.25], ["Rh", "4a", 0, 0, 0], ["Zr", "4b", 0.5, 0.5, 0.5], ["O", "24e", 0.2446, 0, 0]], "relaxed_in": "r²SCAN", "starting_structure": "a calculated one from the Alexandria database"}, "ground_state": {"method": "r²SCAN", "program": "dft", "energy_above_hull_meV_per_atom": 9, "magnetic_order": "ferromagnetic"}, "notes_on_the_results": {"notes": ["The mean plasma frequency is 0.01 eV for the majority spin and 2.05 eV for the minority spin, which add in squares. In these sums the two spins have 0.00 and 0.31 states per eV and atom. With one relaxation time, the current's spin polarisation is 100%, in favour of the minority spin.", "The remaining notes are on the crystal's structure and ground state.", "The crystal lies 9 meV per atom above another structure of this formula, one built by analogy with a form of Sr₂ZrVO₆, in space group P-1.", "The Rh ions lie on a symmetry axis and, by a rough count from the net moment, may have their d level partly filled. Uniform strains that split it led to no clearly lower state, but no run started from a Jahn–Teller distortion that alternates from ion to ion. So r²SCAN could have missed a gap that needs such a distortion, or an order of the orbitals or charges.", "The ground state leaves out spin–orbit coupling, which is strong on Rh, and can change or remove the moments, and with them the order and any gap."]}, "run_times": {"this_property": ["r²SCAN single point with band energies, 5 runs (10 atoms, 1,024 k-points, spin-polarised): from 9 s (bands at 72 k-points) to 25 s (bands at 320 k-points) on 16 vCPUs, summing to 73 s.", "BoltzTraP2, band interpolation and Boltzmann transport, 3 runs (10 atoms, 5 bands): from 4 s (72 irreducible k-points) to 5 s (145 irreducible k-points) on 4 vCPUs (AMD EPYC), summing to 14 s.", "Together these used 20 vCPU-minutes."]}}